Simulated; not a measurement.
{"formula": "Rb2CaGeBr6", "space_group": "Fm-3m", "property": "effective masses", "method": {"name": "r²SCAN+rVV10 without spin–orbit coupling or phonons, as the bare bands' conductivity masses, averaged over each edge's carriers at 300 K", "program": "The DFT code and BoltzTraP2 26.3.1", "known_error": "In our tests against HSE06 with spin–orbit coupling, r²SCAN's mean masses were 8% off for the electrons of 12 semiconductors and 13% off for the holes of nine, which were mostly too light."}, "notes": ["The distance to the next band is the least at one k-point, among the states within 0.1 eV of the edge.", "The remaining notes are on the crystal's structure and ground state.", "The gap of a halide in r²SCAN+rVV10 is typically 25 to 35% too narrow, by our tests."], "values": {"electron_mass_mₑ": 0.49, "electron_density_of_states_mass_mₑ": 1.2, "effective_density_of_conduction_states_at_300_K_per_cm3": 3.2e+19, "conduction_bottom_at": "L", "distance_to_the_next_conduction_band_eV": 0.47, "hole_mass_mₑ": 1.5, "hole_density_of_states_mass_mₑ": 4.1, "effective_density_of_valence_states_at_300_K_per_cm3": 2.1e+20, "valence_top_at": "L", "distance_to_the_next_valence_band_eV": 0.78}, "structure": {"cell": {"a": 11.128}, "sites": [["Rb", "8c", 0.25, 0.25, 0.25], ["Ca", "4a", 0, 0, 0], ["Ge", "4b", 0.5, 0.5, 0.5], ["Br", "24e", 0.2532, 0, 0]], "relaxed_in": "r²SCAN+rVV10", "starting_structure": "a calculated one from the Alexandria database"}, "ground_state": {"method": "r²SCAN+rVV10", "program": "dft", "energy_above_hull_meV_per_atom": 57, "magnetic_order": "none"}, "run_times": {"this_property": ["r²SCAN+rVV10 single point with band energies, 2 runs (10 atoms, 3×3×3 k-mesh): 8 s (bands at 3 k-points) and 13 s (bands at 16 k-points) on 4 vCPUs (Intel Xeon).", "r²SCAN+rVV10 single point with band energies, 4 runs (10 atoms, 3×3×3 k-mesh): from 9 s (bands at 167 k-points) to 24 s (bands at 320 k-points) on 16 vCPUs (Intel Xeon), summing to 61 s.", "BoltzTraP2, band interpolation and Boltzmann transport (10 atoms, 2 bands, 240 irreducible k-points): 5 s on 4 vCPUs (Intel Xeon).", "Together these used 18 vCPU-minutes."]}}